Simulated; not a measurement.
{"formula": "Ba5PdO", "space_group": "C2/c", "property": "band gap", "method": {"name": "HSE06, without phonons or spin–orbit coupling", "program": "dft", "known_error": "In our tests HSE06 closed several narrow gaps, of up to 0.3 eV, and an optical one of 0.75 eV. A zero can also be false where the real crystal has a lower symmetry."}, "notes": ["The calculation keeps the crystal's symmetry, so it could miss a gap that needs orbitals or charges to order, or atoms to pair."], "values": {"band_gap_eV": 0.0}, "structure": {"cell": {"a": 11.989, "b": 11.385, "c": 11.882, "beta": 119.33}, "sites": [["Ba", "4e", 0, 0.6688, 0.25], ["Ba", "8f", 0.1015, 0.2804, 0.1572], ["Ba", "8f", 0.1678, 0.0267, 0.4319], ["Pd", "4c", 0.25, 0.25, 0], ["O", "4e", 0, 0.1443, 0.25]], "relaxed_in": "r²SCAN", "starting_structure": "a calculated one from the Alexandria database"}, "ground_state": {"method": "r²SCAN", "program": "dft", "energy_above_hull_meV_per_atom": 46, "band_gap_eV": 0.0, "magnetic_order": "none"}, "run_times": {"this_property": ["HSE06 single point with band energies (14 atoms, 18 k-points, bands at 11 k-points): 29 s on 32 vCPUs (AMD EPYC).", "HSE06 single point (14 atoms, 18 k-points): 22 s on 32 vCPUs (AMD EPYC).", "Together these used 27 vCPU-minutes."]}}